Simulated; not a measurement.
{"formula": "Zn4SeS3", "space_group": "R3m", "property": "point defect", "of": {"defect": "Se on Zn's site", "site": ["Zn", "3a", 0, 0, 0.4963]}, "method": {"name": "r²SCAN supercell at one k-point, searched from several starting structures in PBEsol, corrected for its size, and set against HSE06's band edges", "program": "VASP 6.6.1, with our DFT code for the band edges and the permittivity, and pydefect 0.10.1 for the correction", "known_error": "This sort of defect wasn't checked systematically, but donors' levels deeper than 0.1 eV were 0.4 eV from measured ones on average, and anion vacancies' 0.6 eV; formation energies were 0.5 eV off for Schottky and Frenkel pairs, nearly all in halides, and a like calculation of neutral oxygen vacancies was 0.8 eV off."}, "notes": ["The remaining notes are on the crystal's structure and ground state.", "The gap in r²SCAN is typically 20 to 30% too narrow, by our tests."], "caution": "Some of these results are doubtful; see the notes after them.", "structure": {"cell": {"a": 3.859, "c": 37.837}, "sites": [["Zn", "3a", 0, 0, 0], ["Zn", "3a", 0, 0, 0.2445], ["Zn", "3a", 0, 0, 0.4963], ["Zn", "3a", 0, 0, 0.748], ["Se", "3a", 0, 0, 0.3092], ["S", "3a", 0, 0, 0.0615], ["S", "3a", 0, 0, 0.558], ["S", "3a", 0, 0, 0.8097]], "relaxed_in": "r²SCAN", "starting_structure": "a calculated one from the Alexandria database"}, "values": {"host_band_gap_eV": 2.72, "stable_charges": [1, 0, -1, -2], "further_charges_may_be_stable": true, "transition_levels": [{"charges": "+1/0", "above_valence_band_eV": 0.37, "below_conduction_band_eV": 2.34}, {"charges": "0/-1", "above_valence_band_eV": 1.68, "below_conduction_band_eV": 1.04}, {"charges": "-1/-2", "above_valence_band_eV": 1.93, "below_conduction_band_eV": 0.79}], "formation_energy_with_fermi_level_at_valence_band_top_eV": {"+2": 2.04, "+1": 1.91, "0": 2.28, "-1": 3.96, "-2": 5.89}, "formation_energy_with_fermi_level_in_mid_gap_eV": 2.28, "growth_for_these_energies": {"favours_the_defect": "most", "chemical_potentials_from_elements_at_0_K_eV": {"Se": 0.0, "Zn": -1.7}, "in_equilibrium_with": ["the phases into which the crystal would decompose, in its place", "elemental Se", "solid ZnS from the Materials Project"]}, "opposite_growth": {"chemical_potentials_from_elements_at_0_K_eV": {"Se": -1.7, "Zn": 0.0}, "in_equilibrium_with": ["the phases into which the crystal would decompose, in its place", "elemental Zn", "solid ZnS from the Materials Project"], "adds_to_formation_energy_eV": 3.4}, "unpaired_electrons": {"+1": 1, "0": 0, "-1": 1, "-2": 0}, "capture_of_a_carrier": {"charge_before": -1, "captures": "hole", "zero_phonon_line_eV": 1.68, "relaxation_energy_eV": 1.0, "mean_phonon_energy_meV": 17, "huang_rhys_factor": 60.5, "classical_barrier_to_nonradiative_capture_eV": 0.11, "emission_peak_if_radiative_eV": 0.68, "emission_width_at_300_K_eV": 0.54}}, "ground_state": {"method": "r²SCAN", "program": "our DFT code", "energy_above_hull_meV_per_atom": 10, "magnetic_order": "none"}, "notes_on_the_results": {"notes": ["Charges from +4 to −2 were calculated, in a supercell of 56 atoms whose images lie 10.2 Å apart. There, at one mean-value k-point, away from Γ, VASP relaxed 27 defect structures with PBEsol, and then, with r²SCAN, the best at each charge that the defect held. A relaxation stops, often at its first step in the second functional, once it is predicted to gain under 4 meV more in the first or 8 meV in the second, and that gain is counted. One that runs out of steps may have up to 50 meV left. The size correction (after Kumagai and Oba) uses a static permittivity of 8.8. Of three sites it is on the one that is lowest at a charge of +4, by 0.50 and 0.65 eV in PBEsol. Its other charges were started only there, and on another site its levels may differ. Of the four sites that Zn has, only three were calculated.", "Aligned by the mean electrostatic potential, HSE06's valence-band top lies 0.37 eV below r²SCAN's, and its conduction-band bottom 0.21 eV above r²SCAN's, whose gap is 2.14 eV with the supercell's settings. Unless it is said below, a deep level stays put while those edges move, so its depth changes by that edge's shift.", "At a charge of +1, with one unpaired electron and 78% of the atoms' spin on one Se and one S, it has 3 S at 2.39 to 2.47 Å, where Zn had 4 S at 2.35 Å (of which 1 S is now 2.96 Å away), and lies 0.5 Å off the site. At a charge of 0, it has 3 S at 2.42 to 2.47 Å, where Zn had 4 S at 2.35 Å (of which 1 S is now 3.25 Å away), and lies 0.8 Å off the site. At a charge of −1, with one unpaired electron and 61% of the atoms' spin on one Se, it has 2 S at 2.40 to 2.44 Å, where Zn had 4 S at 2.35 Å (of which 2 S are now 2.96 to 3.27 Å away), and lies 1.0 Å off the site. At a charge of −2, it has 2 S at 2.35 to 2.65 Å and 2 Zn at 2.53 to 2.57 Å, where Zn had 4 S at 2.35 Å (of which 2 S are now 3.36 to 3.39 Å away), and lies 1.4 Å off the site, and one S atom has moved 1.0 Å away from the defect's site.", "At a charge of +2 it or the atoms near it can rearrange, but the best such structure that was found misses being stable by 0.13 eV where it comes nearest: it has 4 S at 2.35 to 2.53 Å, where Zn had 4 S at 2.35 Å.", "These energies put the crystal 10 meV per atom above its competing phases of other formulas, which is within the functional's error, so it is taken as level with them, which narrows the chemical potentials' range or fixes them.", "At a charge of −1 the defect can capture a hole from the valence-band top, which frees 1.68 eV. The atoms then move, by 6.9 amu^½ Å in mass-weighted distance, and give 1.00 eV to phonons, so the emission peaks at 0.68 eV. Of that relaxation, 0.11 eV is the correction for the cell's size, mostly for the ions' polarisation beyond it. The motion and its forces are only those within the cell. By the forces that set off that motion, the phonons' mean energy is 17 meV, and so the Huang–Rhys factor is 60. That makes the band 0.30 eV wide at half its height in the cold, and 0.54 eV at 300 K. The two states' parabolas cross 0.11 eV up, which is the classical barrier to capture without light. Any error in HSE06's gap passes into these energies. Stiff modes rule the phonons' mean energy, so the Huang–Rhys factor is a lower bound. In our tests in GaN, this method's emission peaks were 0.15 to 0.9 eV too low.", "A separate search, for the crystal's doping limits, found this defect lower, with a formation energy at the valence-band top of 1.17 eV at a charge of +2 and 1.47 eV at +1, though perhaps on another site. So a stable charge or a level may be missing or wrong here.", "Only the nearest neighbours are listed, so longer bonds may be left out. HSE06 often makes so wide a gap too narrow, by a few tenths of an eV or, in the widest, by over 2 eV, so levels may lie further from one edge or both than is given, and one just inside the true gap may be missed. The edges' error also passes into the formation energies of charged states, and of those with a shallow or localised carrier."]}, "run_times": {"this_property": ["Our DFT code, r²SCAN single point (8 atoms, 100 k-points): 6 s on 4 vCPUs (AMD EPYC).", "Our DFT code, HSE06 single point (8 atoms, 100 k-points): 10 min on 16 vCPUs (AMD EPYC).", "Our DFT code, r²SCAN single point with band energies (8 atoms, 128 k-points, bands at 4 k-points): 7 s on 4 vCPUs (Intel Xeon 6975P-C).", "Our DFT code, r²SCAN DFPT Γ-point phonons, permittivity and Born charges with their ground state (8 atoms, 98 k-points, 392-point k-mesh for the density and further k-points of its own for the field's response): 34 s on 16 vCPUs (AMD EPYC).", "pydefect, finite-size charge corrections, 26 runs: 2 to 4 s each on 4 vCPUs, summing to 76 s.", "Its runs, timed or not, include those on the perfect crystal, and any on an element, but not those behind its hull of competing phases."]}}